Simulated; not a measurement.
{"formula": "Mn2Al", "space_group": "I4/mmm", "property": "magnetocrystalline anisotropy and orbital moments", "method": {"name": "r²SCAN with spin–orbit coupling, in the projected form, by second variation, summed by tetrahedra", "program": "dft", "known_error": "On 20 ferromagnetic metals in our tests, given their measured structures and orders, it had the measured easy direction for 16 and the anisotropy constant within a factor of two for 10, but another order can reverse its sign. r²SCAN has no unique form for spins that can tilt. On 60 random magnets with small cells, in the DFT code but with smearing, older PAW data and coarser k-meshes, the spin–orbit part in its multicollinear form, which we trust less, differed from the projected form's by a median of 21%, and had the other sign for 6. In the projected form, second variation came within 10% of self-consistent runs for 56 of the 58 of those that had both."}, "notes": ["In the calculated order, spins are opposed in all of the Mn–Mn pairs at 2.63 Å and in none at 2.75 Å. The real crystal's pattern can be another.", "The anisotropy is for 0 K, and includes the dipolar energy. We haven't tested the orbital moments against measurements.", "The remaining notes are on the crystal's structure and ground state.", "r²SCAN can give a metal moments that are too large, or that the real one lacks, and can choose the wrong order.", "r²SCAN's large moments on Mn made several metals' volumes over 5% too large in our tests."], "caution": "The crystal's structure or ground state is in some doubt; see the notes after the results.", "values": {"anisotropy_constant_MJ_per_m3": 1.0, "anisotropy_energy_meV_per_magnetic_atom": 0.13, "easy_axis": "c", "direction_is_clear_of_the_k_point_error": true, "orbital_moments_μB": {"spins along c": {"Mn": 0.016}, "spins along a": {"Mn": 0.011}}}, "structure": {"cell": {"a": 2.751, "c": 10.715}, "sites": [["Mn", "4e", 0, 0, 0.3328], ["Al", "2a", 0, 0, 0]], "relaxed_in": "r²SCAN", "starting_structure": "a calculated one from the Open Quantum Materials Database"}, "ground_state": {"method": "r²SCAN", "program": "dft", "energy_above_hull_meV_per_atom": 38, "magnetic_order": "antiferromagnetic"}, "notes_on_the_results": {"notes": ["Spin–orbit coupling is added to the collinear state by second variation. In r²SCAN the spin moments within atomic spheres are Mn ±3.13 μB.", "The easy axis is c. Spins at right angles to it, along a, cost 0.126 meV per magnetic atom more, so K = 1.00 MJ/m³, to within about 0.06 from the k-points and how they are summed.", "In meV per magnetic atom, the energy along a less that along c is made of +0.253 from spin–orbit coupling in second variation with smearing, +0.001 from removing the smearing and −0.127 from the dipolar fields between the atoms (without a sample's shape). Half the change in each element's spin–orbit energy is Mn +0.250, Al +0.000. That splits what two elements cause together equally between them, and would add up to the first part if second order were exact.", "Orbital moments are means over a site's atoms, projected on orthogonalised (Löwdin) atomic orbitals, in second variation, and positive where parallel to the atom's spin.", "The dipolar part is summed over the spin density of the run without spin–orbit coupling. It leaves out each atom's field on itself, taking an atom to be all the points that lie nearest to it. With touching spheres as the atoms, it would be −0.126 meV per magnetic atom, in place of −0.127.", "In its projected form, r²SCAN sees the spin density only along the direction that is being tested, so a tilt of the spins away from that direction has no exchange field.", "The finest k-mesh has 9,000 points. The directions' energies are summed on it by tetrahedra, which have no smearing but converge more slowly with the k-mesh. The density, the spin and orbital moments and the elements' shares have a Gaussian smearing of 0.1 eV. The PAW data and the cutoff, of 528 eV, are the defaults of the DFT code.", "The remaining notes are on the crystal's structure and ground state.", "The crystal's relaxation moved far from the starting structure."]}, "run_times": {"this_property": ["r²SCAN single point (3 atoms, 1,125 k-points, spin-polarised): 18 s on 4 vCPUs (Intel Xeon).", "NumPy and SciPy, dipolar sum over the spin density: 2 s on 4 vCPUs (Intel Xeon).", "r²SCAN single point with force-theorem magnetic anisotropy, continued from the converged state (3 atoms, 1,125 k-points, 9,000-point k-mesh for the non-self-consistent bands, spin-polarised): 2.6 min on 4 vCPUs (Intel Xeon).", "Together these used 12 vCPU-minutes."]}}